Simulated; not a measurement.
{"property": "adsorption energy", "adsorbate": "SiH4", "adsorbate_name": "silane", "adsorbate_formula": "H4Si", "surface": "Ir(111), with a quarter layer of O in fcc hollows (2×2)", "series": ["Adsorption of the hydrides of Si, P, S and Cl on Ir(111), with a quarter layer of O in fcc hollows (2×2), changing the element", "Adsorption of the chlorosilanes on Ir(111), with a quarter layer of O in fcc hollows (2×2), changing the number of Cl", "Adsorption of the methylsilanes on Ir(111), with a quarter layer of O in fcc hollows (2×2), changing the number of methyl groups", "Adsorption of the dimethylaminosilanes on Ir(111), with a quarter layer of O in fcc hollows (2×2), changing the number of amino groups", "Adsorption of SiHx on Ir(111), with a quarter layer of O in fcc hollows (2×2), changing the number of H", "Adsorption of the compounds SiX4 on Ir(111), with a quarter layer of O in fcc hollows (2×2), changing the ligands", "Adsorption of the compounds MH4 on Ir(111), with a quarter layer of O in fcc hollows (2×2), changing the central atom M", "Adsorption of SiH4 on metals with adsorbed O, changing the metal, with its usual cover of O"], "definition": "The energy of the slab with one adsorbate, less those of the relaxed clean slab and the free adsorbate, so that a negative one means binding. It has no zero-point, thermal or spin–orbit term.", "method": "Plane-wave PAW DFT, with a dipole correction and Gaussian smearing of 0.2 eV, extrapolated to none. r²SCAN+rVV10 relaxed the slabs at a cutoff of 570 eV with a shifted 2×2 mesh, and their energies are single points with a shifted 3×3 mesh. rev-vdW-DF2 and vdW-DF2 each relaxed the lowest structure and its references again, with no search of its own (so a looser form may be lower in it) and with the slab scaled to its own lattice, at 510 eV (570 for vdW-DF2). The free adsorbate is in a box, at Γ with 0.01 eV of smearing. The DFT code's cutoffs are the middle of a smooth edge, and its single points have its search for lower electronic states. The slab's runs have no spin.", "slab": "The slab was cut from the bulk crystal, with 4 atomic layers. The lowest 2 are held at the bulk's places. Its cell has 64 Ir and 4 O, and one adsorbate on one side, which is 0.98 per nm².", "search": "The learned potential PET-MAD with D3 and another learned potential proposed poses from 208 starts and 48 further moves. DFT took a few steps in 16 trials, and went on to relax 10. The search was for the whole molecule, and didn't look for its reactions, whose products may lie much lower. Starts were put in contact, so a barrier may lie between the gas and a structure here.", "known_errors": "This sort of face wasn't checked against measurements. On others r²SCAN+rVV10 mostly bound small adsorbates too strongly, with mean errors of 23% for atoms, radicals and CO on bare metals, 31% for other molecules there and 41% on bare conducting compounds. Against the RPA on its own structures, on Cu, Ru, Mo and TiN, r²SCAN+rVV10 bound molecules more strongly by 0.42 eV on average (44%, in 38 cases), and atoms and radicals by 0.45 eV (12%, in 17). rev-vdW-DF2 did so by 21% and 13%. In 70 random cases, two searches that were at least as thorough as this one differed by over 0.05 eV in five (by up to 1.2 eV, or about 50%), and in a sixth only one of them found a minimum with the molecule whole. So a lower structure is missed in a few per cent or more. In 25 cases, 1.3 to 2 times the area moved the energy by 0.02 eV on average (1%), and 0.19 at most. On ten metallic faces two more held layers moved CO's and O's energies by 0.06 eV on average (2%), and by 0.13 at most. ", "doubts": ["Some of these results are doubtful; see the notes after them."], "adsorption_energy_eV": {"r²SCAN+rVV10": -0.31, "rev-vdW-DF2": null, "vdW-DF2": -0.42}, "why_null": {"rev-vdW-DF2": "It didn't keep this form in that functional. It is split into SiH3 (bonded to the surface's Ir) and H (bonded to the surface's Ir). Within the adsorbate 1 Si–H bond opened."}, "agreement": "The 2 functionals agree on the sign. They span 0.11 eV, or 35% of r²SCAN+rVV10's value.", "lower_product_from_another_start": {"about": "So in r²SCAN+rVV10 the whole adsorbate is at best metastable. The barrier to this wasn't calculated and may be high, and other products may lie lower.", "binding": "It is split into SiH2 (bonded to the surface's Ir and O) and 2 × H (bonded to the surface's Ir). Within the adsorbate 2 Si–H bonds opened. Within the slab 1 Ir–O bond opened.", "energy_from_the_same_zero_eV": {"r²SCAN+rVV10": -2.61, "rev-vdW-DF2": -2.26, "vdW-DF2": -1.25}}, "in_r²SCAN+rVV10": {"geometry": {"about": "A bond here is a distance within 0.4 Å of the sum of two covalent radii, or 0.3 Å with H.", "binding": "No atom of it is within bonding distance of the surface, and it has no ordinary hydrogen bond.", "pair_that_comes_nearest_to_a_bond_ang": {"adsorbate Si to surface Ir": 3.85}, "height_of_its_lowest_Si_over_the_outermost_O_ang": 2.41, "its_most_changed_bonds_free_and_adsorbed_ang": {"Si–H": [[1.481, 1.485], [1.481, 1.484], [1.481, 1.484], [1.481, 1.483]]}, "largest_move_in_the_slab_but_for_H_ang": {"O": 0.0}, "shortest_distance_to_its_periodic_images_ang": 8.42}, "parts_of_the_energy_eV": {"straining_the_slab": 0.0, "straining_the_adsorbate": 0.0, "joining_the_two_in_those_shapes": -0.31}, "rVV10's_term_within_the_whole_eV": -0.2, "bader_charges_e": {"net_on_the_adsorbate's_atoms": 0.01}, "dipole_of_the_free_adsorbate_debye": 0.0, "work_function_clean_and_covered_eV": [5.76, 5.65], "d_band_centre_of_the_clean_site_from_the_fermi_level_eV": {"Ir": -2.51}, "vibrations": {"about": "Harmonic and unscaled. The slab is fixed. Modes against the surface are rough, and those under 100 cm⁻¹ aren't listed.", "free_per_cm": [2243, 2243, 2242, 2233, 977, 977, 908, 907, 907], "adsorbed_per_cm": [2228, 2218, 2215, 2205, 961, 960, 894, 893, 881, 159, 144, 102], "change_of_zero_point_energy_on_adsorption_eV": 0.02}, "structure": {"about": "In Å, from the slab's nearest atom, with z along the outward normal.", "cell_ang": [[10.844, 0.0, 0.0], [-5.422, 9.391, 0.0], [0.0, 0.0, 25.0]], "adsorbate": ["Si -2.44 1.71 2.41", "H -1.25 2.41 1.85", "H -3.67 2.40 1.94", "H -2.39 1.74 3.89", "H -2.45 0.30 1.94"], "nearest_atoms_of_the_slab": ["O 0.00 0.00 0.00", "O -2.71 4.70 0.00", "Ir -1.42 0.82 -1.20", "Ir -2.71 3.06 -1.20", "Ir 0.00 3.13 -1.26", "Ir -4.01 0.82 -1.20", "O -5.42 0.00 0.00", "Ir -2.71 -1.56 -1.27", "Ir -5.42 3.13 -1.27", "Ir 1.42 0.82 -1.19"]}}, "as_the_other_functionals_relaxed_it": {"vdW-DF2": {"lattice_longer_by_percent": 4.0, "binding": "1 of its H is bonded to 1 Ir of the surface.", "bond_from_its_H_to_Ir_ang": 1.89}}, "orbital_levels_from_the_vacuum_eV": {"about": "An empty level within 1.2 eV of the vacuum is left out.", "r²SCAN+rVV10": {"free_adsorbate": {"highest_filled": -8.83}}}, "notes_on_the_results": {"doubts": ["In vdW-DF2 the lower product moved an atom of the slab by 1.8 Å, against 0.7 in r²SCAN+rVV10, and opened 4 bonds in all, against 3, so that value may be for another structure."]}, "runs_below": "They are those on the slab with its adsorbate, and any that ran out of memory. The references' had like inputs, and are left out with their warnings. The first steps were stopped after six on purpose, which the DFT code can call a failure.", "run_times": ["relaxations with a learned potential, and not DFT (73 atoms): 19 s on one shared H100.", "search for poses with the learned potential PET-MAD-S 1.6.0 and D3 (73 atoms): 1,635 s on 16 vCPUs (AMD EPYC).", "r²SCAN+rVV10 first steps from several poses in the DFT code, 5 runs (73 atoms): 373 to 1,022 s each on 8 vCPUs (AMD EPYC).", "r²SCAN+rVV10 relaxation, 8 runs (73 atoms): 111 to 725 s each on 8 vCPUs (AMD EPYC).", "r²SCAN+rVV10 forces at displaced structures, for vibrations, in the DFT code (73 atoms): 2,565 s on 8 vCPUs (AMD EPYC).", "r²SCAN+rVV10 single point, 2 runs (73 atoms): 436 to 579 s each on 8 vCPUs (AMD EPYC).", "rev-vdW-DF2 relaxation, 2 runs (73 atoms): 194 to 628 s each on 8 vCPUs (AMD EPYC).", "rev-vdW-DF2 single point, 2 runs (73 atoms): 84 to 111 s each on 8 vCPUs (AMD EPYC).", "vdW-DF2 relaxation, 2 runs (73 atoms): 459 to 733 s each on 8 vCPUs (AMD EPYC).", "vdW-DF2 single point, 2 runs (73 atoms): 180 to 181 s each on 8 vCPUs (AMD EPYC)."]}